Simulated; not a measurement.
{"formula": "MnAs", "space_group": "P6_3/mmc", "property": "magnetic moments under pressure", "method": {"name": "r²SCAN, from cells of slightly less and more volume with the shape and atoms relaxed, at 0 K", "program": "dft", "known_error": "In our tests of r²SCAN on three strongly magnetic metals, the net moment's fall with pressure was within 12% of the measured one in two of them, but three times too small in YFe₂, and in 29 crystals whose d ln m/d ln V was 1 or more, another meta-GGA found no magnetic order in half, and typically differed by a factor of two in the rest."}, "notes": ["r²SCAN can give V, Cr or Mn moments that are too large, or that the real metal lacks, and may then make it far too soft. In one test, on ten metals in which a third or more of the atoms were of those elements and had at least 1 μB, three bulk moduli were 24 to 43% below the measured ones, and the rest within 18%.", "The remaining notes are on the crystal's structure and ground state.", "r²SCAN can give a metal moments that are too large, or that the real one lacks, and can choose the wrong order.", "r²SCAN's large moments on Mn made several metals' volumes over 5% too large in our tests."], "caution": "Some of these results are doubtful; see the notes after them.", "values": {"log_moment_slope_with_log_volume": 0.74, "hydrostatic_bulk_modulus_GPa": 73.6}, "measured": ["Measured: bulk modulus 28.8 GPa (single crystal, Reuss value from compliances measured by Dörfler and Bärner)."], "structure": {"cell": {"a": 3.747, "c": 5.705}, "sites": [["Mn", "2a", 0, 0, 0], ["As", "2c", "1/3", "2/3", 0.25]], "relaxed_in": "r²SCAN", "starting_structure": "a calculated one from the Materials Project"}, "ground_state": {"method": "r²SCAN", "program": "dft", "energy_above_hull_meV_per_atom": 0, "magnetic_order": "ferromagnetic"}, "notes_on_the_results": {"notes": ["With 2% less and more volume (steps of 0.02 in ln V), and the shape and atoms relaxed, in the same magnetic order, the pressure changes by +1.56 and −1.38 GPa, which is a bulk modulus of 73.6 GPa. Each 1% of volume changes a by 0.28% and c by 0.43%.", "The integral of the spin density's size, which is 2.08 μB per atom, changes by −1.47% when squeezed and by +1.48% when stretched, so d ln m/d ln V is 0.74. The net moment changes by −0.045 and +0.046 μB per formula unit.", "Its elastic constants give a hydrostatic bulk modulus of 69.6 GPa instead, so the modulus and any slopes are rough.", "The remaining notes are on the crystal's structure and ground state.", "The crystal's relaxation began in space group Pnma with 8 atoms in the primitive cell, and ended within 0.03 Å of the higher symmetry of space group P6_3/mmc."]}, "run_times": {"this_property": ["r²SCAN relaxation in a fixed cell, 6 runs (8 atoms, 648 k-points, spin-polarised): from 12 s (1 step) to 24 s (3 steps) on 16 vCPUs (AMD EPYC), summing to 1.7 min."]}}